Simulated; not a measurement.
{"formula": "La2GdMg3Rh2Pt", "space_group": "Amm2", "property": "electric field gradients and quadrupole couplings", "method": {"name": "r²SCAN", "program": "dft", "known_error": "These runs use the DFT code's usual PAW data, as the ground state did."}, "notes": ["The gradients are for atoms at rest. Vzz is the tensor's principal value of largest size. A coupling is the size of eQVzz/h, for the isotope's tabulated quadrupole moment Q (Stone, IAEA, INDC(NDS)-0833, 2021). A site's number counts its element's sites in the structure's order.", "Spin–orbit coupling is left out, which can move the gradients at and beside Gd and Pt. In our tests it moved some heavy elements' by next to nothing, and Bi's in Bi₂Se₃ by over half.", "The gradient at Gd is less sure than the known error says: in our tests on three metals, Gd's was 0.4 to 1.6 times the measured one.", "We haven't compared a gradient at Pt with measurement, so the known error doesn't cover it.", "The gradients are those of the magnetic state, whose order, uneven filling of the orbitals or slight distortion can give a site a gradient or an asymmetry that the structure's symmetry forbids. Where it makes a site's atoms differ, the largest is given. An NQR line leaves out the hyperfine field of that order, which would split it.", "The remaining notes are on the crystal's structure and ground state.", "r²SCAN can choose the wrong magnetic order in a metal."], "caution": "Some of these results are doubtful; see the notes after them.", "structure": {"cell": {"a": 4.107, "b": 13.163, "c": 7.41}, "sites": [["La", "4d", 0, 0.2099, 0], ["Gd", "2a", 0, 0, 0.3724], ["Mg", "2b", 0.5, 0, 0.0294], ["Mg", "4e", 0.5, 0.1161, 0.6643], ["Rh", "4e", 0.5, 0.1646, 0.2839], ["Pt", "2a", 0, 0, 0.78]], "relaxed_in": "r²SCAN", "starting_structure": "a calculated one from the Open Quantum Materials Database"}, "values": {"sites": {"La": {"Vzz_1e21_V_per_m2": 3.09, "asymmetry": 1.0, "isotope": "139La", "quadrupole_coupling_size_MHz": 15.4, "highest_NQR_line_MHz": 2.95}, "Gd": {"Vzz_1e21_V_per_m2": -3.53, "asymmetry": 0.11, "isotope": "155Gd", "quadrupole_coupling_size_MHz": 108, "highest_NQR_line_MHz": 54.3}, "Mg1": {"Vzz_1e21_V_per_m2": 0.79, "asymmetry": 0.98, "isotope": "25Mg", "quadrupole_coupling_size_MHz": 3.8, "highest_NQR_line_MHz": 1.01}, "Mg2": {"Vzz_1e21_V_per_m2": 0.83, "asymmetry": 0.05, "isotope": "25Mg", "quadrupole_coupling_size_MHz": 3.97, "highest_NQR_line_MHz": 1.19}, "Rh": {"Vzz_1e21_V_per_m2": 6.72, "asymmetry": 0.7}, "Pt": {"Vzz_1e21_V_per_m2": 9.23, "asymmetry": 0.57, "Vzz_axis": "along a"}}}, "ground_state": {"method": "r²SCAN", "program": "dft", "energy_above_hull_meV_per_atom": 4, "magnetic_order": "ferromagnetic", "kind_of_order_is_decided_in_this_method": false}, "notes_on_the_results": {"notes": ["At Pt, a coarser mesh of k-points changes the gradient by 5%.", "By Löwdin's projections in the DFT code, Pt's d orbitals hold 9.32 electrons, and dxy + dx²−y² − (dxz + dyz)/2 − dz² is −0.07, with z along the axis of Vzz. These counts move charge from anions to cations, so they compare only between sites with like neighbours, and to about 0.03 electron. A positive imbalance makes Vzz more positive, but uneven p orbitals, which aren't counted, often outweigh it.", "The gradient at Pt is what is left of large parts that cancel.", "At La, Gd, Mg1, Mg2 and Rh, a coarser mesh of k-points may change the gradient by up to a quarter, or by 0.04 × 10²¹ V/m² where it is small.", "Where the asymmetry is near 1, Vzz's sign and axis say little.", "The remaining notes are on the crystal's structure and ground state.", "The magnetic order is undecided, since the lowest states are too close to rank with confidence."]}, "run_times": {"this_property": ["r²SCAN single point with electric field gradients (9 atoms, 1,920 k-points, spin-polarised): 5.2 min on 16 vCPUs (Intel Xeon).", "r²SCAN single point with electric field gradients on a coarser k-mesh as a check (9 atoms, 1,040 k-points, spin-polarised): 74 s on 16 vCPUs (Intel Xeon).", "r²SCAN single point (9 atoms, 480 k-points, spin-polarised): 96 s on 16 vCPUs (Intel Xeon).", "Together these used 2.2 vCPU-hours."]}}